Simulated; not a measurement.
{"formula": "Sr3Co(CN)3", "space_group": "P6_3/m", "property": "effective masses", "method": {"name": "r²SCAN without spin–orbit coupling or phonons, as the bare bands' conductivity masses, averaged over each edge's carriers at 300 K", "program": "The DFT code and BoltzTraP2 26.3.1"}, "notes": ["A carrier's mass is the harmonic mean over directions.", "The distance to the next band is the least at one k-point, among the states within 0.1 eV of the edge.", "The remaining notes are on the crystal's structure and ground state.", "The gap in r²SCAN is typically 20 to 30% too narrow, by our tests."], "caution": "Some of these results are doubtful; see the notes after them.", "values": {"electron_mass_mₑ": 0.94, "electron_masses_by_direction_mₑ": {"in the ab plane": 0.82, "along c": 1.3}, "electron_density_of_states_mass_mₑ": 0.95, "effective_density_of_conduction_states_at_300_K_per_cm3": 2.3e+19, "conduction_bottom_at": "Γ", "distance_to_the_next_conduction_band_eV": 0.65, "hole_mass_mₑ": 3.9, "hole_masses_by_direction_mₑ": {"in the ab plane": 4.4, "along c": 3.2}, "hole_density_of_states_mass_mₑ": 11, "effective_density_of_valence_states_at_300_K_per_cm3": 9.5e+20, "valence_top_at": "H", "distance_to_the_next_valence_band_eV": 0.0}, "structure": {"cell": {"a": 8.68, "c": 5.389}, "sites": [["Sr", "6h", 0.372, 0.0656, 0.25], ["Co", "2c", "1/3", "2/3", 0.25], ["C", "6h", 0.1492, 0.6957, 0.25], ["N", "6h", 0.0236, 0.7248, 0.25]], "relaxed_in": "r²SCAN", "starting_structure": "a calculated one from the Materials Project"}, "ground_state": {"method": "r²SCAN", "program": "dft", "energy_above_hull_meV_per_atom": 0, "magnetic_order": "none"}, "notes_on_the_results": {"notes": ["Two bands meet at the valence top."], "on_the_method": {"known_error": "We have no test on bands as narrow as its holes', whose masses depend strongly on the functional, and whose real carriers often hop as small polarons."}}, "run_times": {"this_property": ["r²SCAN single point with band energies, 2 runs (20 atoms, 45 k-points): 9 s (bands at 1 k-point) and 10 s (bands at 25 k-points) on 4 vCPUs (AMD EPYC).", "r²SCAN single point with band energies, 4 runs (20 atoms, 45 k-points): from 24 s to 57 s (both of those: bands at 320 k-points) on 16 vCPUs (AMD EPYC), summing to 2.4 min.", "BoltzTraP2, band interpolation and Boltzmann transport (20 atoms, 3 bands, 343 irreducible k-points): 4 s on 4 vCPUs (Intel Xeon).", "Together these used 40 vCPU-minutes."]}}